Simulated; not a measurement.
{"formula": "W2AlGe3", "space_group": "P4mm", "property": "electric field gradients and quadrupole couplings", "method": {"name": "r²SCAN", "program": "dft", "known_error": "In our tests on 74 crystals, 83 quadrupole couplings of various elements lay typically 10% from the measured ones, and within 25% four times in five, though small ones can be far off."}, "notes": ["The gradients are for atoms at rest. Vzz is the tensor's principal value of largest size. A coupling is the size of eQVzz/h, for the isotope's tabulated quadrupole moment Q (Stone, IAEA, INDC(NDS)-0833, 2021). A site's number counts its element's sites in the structure's order.", "Spin–orbit coupling is left out, which can move the gradients at and beside W. In our tests it moved some heavy elements' by next to nothing, and Bi's in Bi₂Se₃ by over half.", "We haven't compared a gradient at W1 and W2 with measurement, so the known error doesn't cover it."], "structure": {"cell": {"a": 3.299, "c": 8.268}, "sites": [["W", "1a", 0, 0, 0], ["W", "1b", 0.5, 0.5, 0.4931], ["Al", "1a", 0, 0, 0.6663], ["Ge", "1a", 0, 0, 0.3431], ["Ge", "1b", 0.5, 0.5, 0.1614], ["Ge", "1b", 0.5, 0.5, 0.8295]], "relaxed_in": "r²SCAN", "starting_structure": "a guess, made by putting other elements into another crystal's structure, and relaxing or resizing it with learned potentials"}, "values": {"sites": {"W1": {"Vzz_1e21_V_per_m2": -15.2, "asymmetry": 0.0}, "W2": {"Vzz_1e21_V_per_m2": 0.3, "asymmetry": 0.0}, "Al": {"Vzz_1e21_V_per_m2": -1.62, "asymmetry": 0.0, "Vzz_axis": "along c (along its bonds to Ge and W)", "isotope": "27Al", "quadrupole_coupling_size_MHz": 5.73, "highest_NQR_line_MHz": 1.72}, "Ge1": {"Vzz_1e21_V_per_m2": 1.07, "asymmetry": 0.0, "isotope": "73Ge", "quadrupole_coupling_size_MHz": 5.08, "highest_NQR_line_MHz": 0.846}, "Ge2": {"Vzz_1e21_V_per_m2": -0.88, "asymmetry": 0.0, "isotope": "73Ge", "quadrupole_coupling_size_MHz": 4.16, "highest_NQR_line_MHz": 0.693}, "Ge3": {"Vzz_1e21_V_per_m2": -0.37, "asymmetry": 0.0, "isotope": "73Ge", "quadrupole_coupling_size_MHz": 1.73, "highest_NQR_line_MHz": 0.289}}}, "ground_state": {"method": "r²SCAN", "program": "dft", "energy_above_hull_meV_per_atom": 77, "magnetic_order": "none"}, "notes_on_the_results": {"notes": ["By Löwdin's projections, Al's p orbital along the axis of Vzz holds 0.79 electrons, and the two across it 0.70 each on average. These counts move charge from anions to cations, so they compare only between sites with like neighbours, and to about 0.03 electron. In our tests an imbalance of under 0.2 electron followed the gradient poorly.", "At W1, W2, Ge1, Ge2 and Ge3, a coarser mesh of k-points may change the gradient by up to a quarter, or by 0.04 × 10²¹ V/m² where it is small."]}, "run_times": {"this_property": ["r²SCAN single point with electric field gradients (6 atoms, 4,410 k-points): 15 s on 16 vCPUs (AMD EPYC).", "r²SCAN single point with electric field gradients (6 atoms, 2,000 k-points): 25 s on 4 vCPUs (AMD EPYC).", "r²SCAN single point (6 atoms, 968 k-points): 19 s on 4 vCPUs (AMD EPYC).", "Together these used 6.9 vCPU-minutes."]}}